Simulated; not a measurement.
{"formula": "Cd2Sn2AsP3", "space_group": "C2", "property": "point defect", "of": {"defect": "Al on Sn's site"}, "method": {"name": "r²SCAN+rVV10 supercell at one k-point, searched from several starting structures in PBEsol, corrected for its size, and set against HSE06's band edges", "program": "VASP 6.6.1, with our DFT code for the band edges and the permittivity, and pydefect 0.10.1 for the correction", "known_error": "Twenty-four acceptors' levels were 0.26 eV from measured ones on average, and mostly too deep; formation energies were 0.5 eV off for Schottky and Frenkel pairs, nearly all in halides, and a like calculation of neutral oxygen vacancies was 0.8 eV off."}, "notes": ["Charges from +1 to −1 were calculated, in a supercell of 48 atoms whose images lie 11.1 Å apart. There, at one mean-value k-point, away from Γ, VASP relaxed eleven defect structures with PBEsol, and then, with r²SCAN+rVV10, the best at each charge that the defect held. A relaxation stops, often at its first step in the second functional, once it is predicted to gain under 4 meV more in the first or 8 meV in the second, and that gain is counted. One that runs out of steps may have up to 50 meV left. The size correction (after Kumagai and Oba) uses a static permittivity of 13.9 to 14.3 by axis.", "Only the nearest neighbours are listed, so longer bonds may be left out."], "caution": "Some of these results are doubtful; see the notes after them.", "structure": {"cell": {"a": 13.079, "b": 5.939, "c": 5.977, "beta": 116.97}, "sites": [["Cd", "4c", 0.1297, 0, 0.8697], ["Sn", "4c", 0.1256, 0.511, 0.3785], ["As", "2a", 0, 0.2561, 0], ["P", "2b", 0, 0.751, 0.5], ["P", "4c", 0.2505, 0.2596, 0.7409]], "relaxed_in": "r²SCAN+rVV10", "starting_structure": "a calculated one from the Open Quantum Materials Database"}, "values": {"host_band_gap_eV": 0.97, "stable_charges": [0, -1], "transition_levels": [{"charges": "0/-1", "above_valence_band_eV": 0.02, "below_conduction_band_eV": 0.94, "kind": "shallow acceptor"}], "formation_energy_with_fermi_level_at_valence_band_top_eV": {"0": 0.87, "-1": 0.9}, "formation_energy_with_fermi_level_in_mid_gap_eV": 0.41, "growth_for_these_energies": {"favours_the_defect": "most", "chemical_potentials_from_elements_at_0_K_eV": {"Al": -1.23, "Sn": -0.12}, "in_equilibrium_with": ["solid CdSnAs₂ from the Materials Project", "solid CdSnP₂ from the Materials Project", "solid AlP from the Materials Project", "solid Cd₃As₂ from the Materials Project", "solid CdP₂ from the Materials Project"]}}, "ground_state": {"method": "r²SCAN+rVV10", "program": "our DFT code", "energy_above_hull_meV_per_atom": 2, "magnetic_order": "none"}, "notes_on_the_results": {"notes": ["Aligned by the mean electrostatic potential, HSE06's valence-band top lies 0.22 eV below r²SCAN+rVV10's, and its conduction-band bottom 0.16 eV above r²SCAN+rVV10's, whose gap is 0.59 eV with the supercell's settings. These values leave out spin–orbit coupling, which narrows the ground state's gap by 0.02 eV. Unless it is said below, a deep level stays put while those edges move, so its depth changes by that edge's shift.", "The level (0/−1) is shallow: no deeper state of its hole was found by a search that began in PBEsol, and a hydrogen-like model with a calculated band mass of 0.35 free-electron masses binds it by roughly 0.024 eV.", "At a charge of −1, it has 3 P at 2.37 Å and 1 As at 2.45 Å, where Sn had 3 P at 2.52 Å and 1 As at 2.60 Å.", "These energies put the crystal 2 meV per atom above its competing phases of other formulas, which is within the functional's error, so it is taken as level with them, which narrows the chemical potentials' range or fixes them.", "With the Fermi level at the valence-band top, the formation energy is 2.45 eV at a charge of +1. By these runs that charge is never stable, and in a larger cell the defect may not keep it.", "With the Fermi level less than 0.07 eV below the conduction-band bottom its energy is below zero, so it would form until it had pushed the Fermi level back.", "The remaining notes are on the crystal's structure and ground state.", "At its size, the gap in r²SCAN+rVV10 is typically 20 to 40% too narrow, by our tests, and can be under half the real one."]}, "run_times": {"this_property": ["Our DFT code, r²SCAN single point, 2 runs (8 atoms): 12 s (48 k-points) and 27 s (200 k-points) on 4 vCPUs.", "Our DFT code, r²SCAN single point with band energies, 2 runs (8 atoms, 128 k-points): 17 s (bands at 5 k-points) and 34 s (bands at 194 k-points) on 4 vCPUs (Intel Xeon 6975P-C).", "Our DFT code, HSE06 single point (8 atoms, 75 k-points): 68 s on 16 vCPUs (AMD EPYC).", "Our DFT code, r²SCAN single point with band energies (8 atoms, 5×5×5 k-mesh, bands at 4 k-points): 10 s on 4 vCPUs (Intel Xeon 6975P-C).", "Our DFT code, r²SCAN DFPT Γ-point phonons, permittivity and Born charges with their ground state (8 atoms, 200 k-points, further k-points of its own for the field's response): 20 min on 4 vCPUs (Intel Xeon Platinum 8259CL).", "pydefect, finite-size charge corrections, 10 runs: 2 to 5 s each on 4 vCPUs, summing to 37 s.", "Its runs, timed or not, include those on the perfect crystal, and any on an element, but not those behind its hull of competing phases."]}}